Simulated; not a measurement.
{"formula": "NaBa3Ir2O9", "space_group": "P6_3/mmc", "property": "Mössbauer parameters", "of": {"nucleus": "193Ir"}, "method": {"name": "r²SCAN", "program": "dft", "known_error": "These runs use the DFT code's usual PAW data, as the ground state did."}, "notes": ["The hyperfine field rests on the calculated magnetic order, leaves out its orbital and dipolar parts, which can be as large, and isn't given as a value. It has hardly been tested at this nucleus, and may be several times off.", "Spin–orbit coupling is left out, which can move the gradients at and beside Ir. In our tests it moved some heavy elements' by next to nothing, and Bi's in Bi₂Se₃ by over half.", "The gradients are those of the magnetic state, whose order, uneven filling of the orbitals or slight distortion can give a site a gradient or an asymmetry that the structure's symmetry forbids.", "The gradient at Ir depends on how its open d shell is filled, which spin–orbit coupling, left out here, can change. In our tests on four salts of Fe with nearly degenerate d orbitals, the splittings were mostly 1.6 to 3 times too large.", "The remaining notes are on the crystal's structure and ground state.", "The ground state's two gaps alone don't show whether spin–orbit coupling has inverted the bands.", "With spin–orbit coupling a gap in r²SCAN is usually too narrow, unless the bands are inverted, so it needn't be nearer the real one than the gap without.", "The magnetic orders were compared without spin–orbit coupling, which is strong on Ir, and can change which is lowest.", "r²SCAN can choose the wrong magnetic order, or give one to a crystal that really has none."], "caution": "The crystal's structure or ground state is in some doubt; see the notes after the results.", "structure": {"cell": {"a": 5.9, "c": 14.389}, "sites": [["Na", "2a", 0, 0, 0], ["Ba", "2b", 0, 0, 0.25], ["Ba", "4f", "1/3", "2/3", 0.0888], ["Ir", "4f", "1/3", "2/3", 0.6594], ["O", "6h", 0.5111, 0.0222, 0.25], ["O", "12k", 0.1784, 0.3568, 0.5894]], "relaxed_in": "r²SCAN", "starting_structure": "a measured one from the Crystallography Open Database"}, "values": {"sites": {"Ir": {"isomer_shift_mm_per_s": 0.62, "quadrupole_splitting_mm_per_s": -2.27, "Vzz_1e21_V_per_m2": -14.7, "asymmetry": 0, "Vzz_axis": "along c", "contact_hyperfine_field_T": null}}}, "ground_state": {"method": "r²SCAN", "program": "dft", "energy_above_hull_meV_per_atom": 0, "magnetic_order": "antiferromagnetic", "kind_of_order_is_decided_in_this_method": false}, "notes_on_the_results": {"notes": ["The parameters are for atoms at rest. Velocities are for the γ ray of 73 keV. The splitting has the sign of eQVzz, for the ground level's tabulated quadrupole moment Q of +751 mb (Stone, IAEA, INDC(NDS)-0833, 2021).", "At Ir the calculation gives a contact hyperfine field of size 76.0 T.", "By Löwdin's projections in the DFT code, Ir's d orbitals hold 6.70 electrons, and dxy + dx²−y² − (dxz + dyz)/2 − dz² is −0.17, with z along the axis of Vzz. These counts move charge from anions to cations, so they compare only between sites with like neighbours, and to about 0.03 electron. A positive imbalance makes Vzz more positive, but uneven p orbitals, which aren't counted, often outweigh it.", "The isomer shift is against Ir metal, from the density at the nucleus by a straight line that is fitted to the measured shifts of 7 sites. So few sites make the known error itself unsure, and five of them are complex ions, which we calculated in salts of our own choice.", "The remaining notes are on the crystal's structure and ground state.", "The magnetic order is undecided, since the states that were compared may fill their orbitals differently.", "Against the structure on which the magnetic orders were first compared, the lowest one's relaxation shifts atoms by up to 0.06 Å.", "Without a U, the gap in r²SCAN of a compound with moments on an open d shell can be several times too narrow."]}, "run_times": {"this_property": ["r²SCAN single point with electric field gradients (30 atoms, 147 k-points, spin-polarised): 4.6 min on 4 vCPUs (Intel Xeon).", "r²SCAN single point (30 atoms, 147 k-points, spin-polarised): 52 s on 16 vCPUs (AMD EPYC).", "Together these used 32 vCPU-minutes."]}}